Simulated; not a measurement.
{"formula": "BaCu2Te2", "space_group": "Pnma", "property": "refractive index and optical absorption", "method": {"name": "r²SCAN+rVV10 by independent particles, moved to HSE06's gap, without excitons, local fields, phonons or spin–orbit coupling", "program": "dft", "known_error": "In our tests on 54 crystals with direct gaps over 1.2 eV, it missed the refractive index measured below the gap by 3% on average, while Abbe numbers were about a quarter too high, and absorption near the edge was often only half the measured."}, "notes": ["If p, d or f levels of Te form a band edge, spin–orbit coupling mixes them, which can brighten a weak or forbidden transition, though not one that parity forbids, and can shrink the spread between polarisations.", "The onsets share the error of HSE06's gap. In our tests on 80 compounds of Cu or Ag, HSE06 missed the measured gap by 0.35 eV on average, and was usually too narrow.", "The remaining notes are on the crystal's structure and ground state.", "r²SCAN+rVV10 puts Cu's and Ag's filled d levels too high, so such a compound's gap is typically 0.6 to 1.1 eV too narrow, and can close.", "With spin–orbit coupling a gap in r²SCAN+rVV10 is usually too narrow, so it needn't be nearer the real one than the gap without."], "caution": "Some of these results are doubtful; see the notes after them.", "values": {"refractive_index_at_long_wavelengths": 3.12, "electronic_permittivity": 9.74, "refractive_index_at_589_nm": 3.66, "refractive_index_at_589_nm_by_polarisation": {"along a": 3.62, "along b": 3.44, "along c": 3.91}, "birefringence_at_long_wavelengths": 0.206, "birefringence_at_589_nm": 0.474, "abbe_number": null, "onset_of_direct_absorption_at_1_per_μm_eV": 1.57, "onset_above_band_gap_eV": 0.34, "onset_of_direct_absorption_at_10_per_μm_eV": 2.34, "direct_absorption_at_589_nm_per_μm": 6.9, "efficiency_of_an_ideal_solar_cell_0.5_μm_thick_by_direct_absorption_percent": 23.6}, "structure": {"cell": {"a": 10.025, "b": 4.42, "c": 11.434}, "sites": [["Ba", "4c", 0.242, 0.25, 0.1772], ["Cu", "4c", 0.0542, 0.25, 0.887], ["Cu", "4c", 0.0749, 0.25, 0.4558], ["Te", "4c", 0.3401, 0.25, 0.4613], ["Te", "4c", 0.4765, 0.25, 0.8307]], "relaxed_in": "r²SCAN+rVV10", "starting_structure": "a calculated one from the Materials Project"}, "ground_state": {"method": "r²SCAN+rVV10", "program": "dft", "energy_above_hull_meV_per_atom": 16, "magnetic_order": "none"}, "notes_on_the_results": {"notes": ["Every transition is moved up by 0.48 eV, which makes the least direct gap 1.23 eV, as in HSE06. That is also its band gap.", "The transition across r²SCAN+rVV10's least direct gap, at Γ, is forbidden or nearly so: its Kane energy 2|p|²/m is under 0.01 eV. The first transition at that point whose mean Kane energy is 1 eV or more lies 0.82 eV higher.", "Direct absorption that is under 1 per μm, but can still matter in a thick piece, begins at the least direct gap of 1.23 eV.", "Some polarisation reaches 1 per μm at 1.55 eV, and at 1.75 eV all of them do, a spread of 0.20 eV. By axis, it is first reached at 1.75 eV along a, 1.56 eV along b and 1.55 eV along c.", "Up to 8 eV, the mean ε₂, smoothed, has peaks of 13 at 3.9 eV and 9.0 at 6.4 eV.", "Light of 589 nm lies above the direct gap, so the index there is the real part of a complex one, which we haven't tested and which can change fast with the wavelength. The mean index rises by 0.3565 from 656 to 486 nm, for an Abbe number of 7.5, which doesn't count, since the crystal absorbs at or near those wavelengths.", "Sunlight (AM1.5G) offers 38.7 mA/cm² above the band gap of 1.23 eV, of which a film 500 nm thick on a mirror, with no reflection at its front, absorbs 27.8. With only the radiative loss of a perfect absorber with that gap, a film's efficiency would be 23.6%.", "Spin–orbit coupling, which is left out, narrows the least direct gap by 0.18 eV, and may move the onsets by as much. The absorption at 589 nm could then be much stronger.", "The remaining notes are on the crystal's structure and ground state.", "Learned potentials relaxed some other structures of this formula and put them higher, and DFT didn't calculate them, so one may still be lower.", "The ground state's band edges weren't searched for again with spin–orbit coupling, so its gap with that may be too wide."]}, "run_times": {"this_property": ["HSE06 single point with band energies (20 atoms, 32 k-points, bands at 1 k-point): 32 s on 32 vCPUs (AMD EPYC).", "HSE06 single point (20 atoms, 32 k-points): 93 s on 32 vCPUs (AMD EPYC).", "r²SCAN+rVV10 single point with independent-particle optics, 2 runs (20 atoms, 72 k-points): 49 s (1 k-point for the optics, 50 empty bands) and 14 min (112 empty bands) on 16 vCPUs (AMD EPYC).", "Together these used 5.0 vCPU-hours."]}}